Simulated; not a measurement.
{"formula": "Mg2HgZnS4", "space_group": "I-42m", "property": "point defect", "of": {"defect": "F on S's site"}, "method": {"name": "HSE06 supercell at one k-point, with the atoms held where r²SCAN left them after a search in PBEsol, and corrected for its size", "program": "VASP 6.6.1, with our DFT code for the band gap and the permittivities, and pydefect 0.10.1 for the correction"}, "notes": ["Charges from +1 to −1 were calculated, in a supercell of 48 atoms whose images lie 10.6 Å apart. There, at one mean-value k-point, away from Γ, VASP relaxed twelve defect structures with PBEsol, and then, with r²SCAN, the best at each charge that the defect held. A relaxation stops, often at its first step in the second functional, once it is predicted to gain under 4 meV more in the first or 8 meV in the second, and that gain is counted. One that runs out of steps may have up to 50 meV left. The size correction (after Kumagai and Oba) uses a static permittivity of 9.2 to 9.3 by axis.", "VASP then ran HSE06 on four of the defect's structures and on the perfect cell, with the atoms held. Those are the states that were stable in r²SCAN or might become so, and the hybrid hasn't tested any other charge. The valence-band top is the perfect cell's highest level, moved by r²SCAN's step from its k-point to the true top, and the gap of 2.8 eV is HSE06's by our DFT code. These values leave out spin–orbit coupling, which hardly changes the ground state's gap.", "Only the nearest neighbours are listed, so longer bonds may be left out.", "The remaining notes are on the crystal's structure and ground state.", "The gap in r²SCAN is typically 20 to 30% too narrow, by our tests."], "caution": "Some of these results are doubtful; see the notes after them.", "structure": {"cell": {"a": 5.691, "c": 11.155}, "sites": [["Mg", "4d", 0, 0.5, 0.25], ["Hg", "2a", 0, 0, 0], ["Zn", "2b", 0, 0, 0.5], ["S", "8i", 0.2326, 0.2326, 0.374]], "relaxed_in": "r²SCAN", "starting_structure": "a calculated one from the Alexandria database"}, "values": {"host_band_gap_eV": 2.79, "stable_charges": null, "transition_levels": [{"charges": "+1/-1", "above_valence_band_eV": null, "below_conduction_band_eV": null}]}, "ground_state": {"method": "r²SCAN", "program": "our DFT code", "energy_above_hull_meV_per_atom": 29, "magnetic_order": "none"}, "notes_on_the_results": {"notes": ["As the Fermi level rises through the gap, the defect's charge seems to go from +1 to −1. (+1/−1) isn't settled: at a charge of 0, the study in r²SCAN, with self-interaction taken out, traps its electron, and the hybrid binds it less than that study does, and by under 0.6 eV if at all, on a structure from that study. Whatever that state's energy, the charges +1 and −1 cross 2.28 eV above the valence-band top and 0.51 eV below the conduction-band bottom, so the donor level is at least that deep. The charge of −1 may not be stable at all, since the state at a charge of 0 may lie lower.", "Counting from the valence-band top, the study from r²SCAN's energies, in the same gap, has (+1/0) at 2.08 eV; (0/−1) at 2.17 eV. That study's energy at a charge of 0 isn't plain r²SCAN's, whose self-interaction tends to spread a carrier. The trapped electron's energy is taken from its orbital, as calculated in the same structure without that carrier. Not all of that study's levels are settled.", "At a charge of +1, it has 2 Mg at 1.92 Å, where S had 1 Zn at 2.34 Å, 2 Mg at 2.45 Å and 1 Hg at 2.57 Å (of which 1 Hg is now 3.73 Å away and 1 Zn is now 3.47 Å away), and lies 0.8 Å off the site. At a charge of −1, it has 2 Mg at 1.89 Å, where S had 1 Zn at 2.34 Å, 2 Mg at 2.45 Å and 1 Hg at 2.57 Å (of which 1 Hg is now 2.93 Å away and 1 Zn is now 3.49 Å away), and lies 1.4 Å off the site, and one Hg atom has moved 1.3 Å towards the defect's site.", "With self-interaction taken out, the study in r²SCAN traps an electron 0.71 eV from the conduction-band bottom, at a charge of 0. Methods can differ by half an eV or more on such a carrier, even on one structure.", "These further numbers aren't settled. A state at a charge of 0 isn't counted, since a carrier is bound less than in r²SCAN with its self-interaction taken out. If it is counted, then by HSE06's own states, at +1, 0 and −1, the metastable (+1/0) lies 0.16 eV below the conduction-band bottom.", "HSE06 often makes so wide a gap too narrow, by a few tenths of an eV or, in the widest, by over 2 eV, so levels may lie further from one edge or both than is given, and one just inside the true gap may be missed."], "on_the_method": {"known_error": "Twenty donors' levels were 0.13 eV from measured ones on average, but the eight deeper than 0.1 eV were 0.3 off and the worst 1.2."}}, "run_times": {"this_property": ["Our DFT code, r²SCAN single point (8 atoms, 75 k-points): 4 s on 4 vCPUs (AMD EPYC).", "Our DFT code, HSE06 single point (8 atoms, 75 k-points): 25 s on 16 vCPUs (AMD EPYC).", "Our DFT code, r²SCAN single point with band energies (8 atoms, 5×5×5 k-mesh, bands at 4 k-points): 6 s on 4 vCPUs (AMD EPYC).", "Our DFT code, r²SCAN DFPT Γ-point phonons, permittivity and Born charges with their ground state (8 atoms, 75 k-points, further k-points of its own for the field's response): 23 s on 16 vCPUs (AMD EPYC).", "pydefect, finite-size charge corrections, 16 runs: 2 to 4 s each on 4 vCPUs, summing to 40 s.", "Its runs, timed or not, include those on the perfect crystal, and the semilocal search for the defect's structures."]}}